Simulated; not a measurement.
{"formula": "CdInPSe", "space_group": "R3m", "property": "point defect", "of": {"defect": "Li on Cd's site"}, "method": {"name": "HSE06 supercell at one k-point, with the atoms held where r²SCAN+rVV10 left them after a search in PBEsol, and corrected for its size", "program": "VASP 6.6.1, with our DFT code for the band gap and the permittivities, and pydefect 0.10.1 for the correction"}, "notes": ["Charges from +1 to −1 were calculated, in a supercell of 48 atoms whose images lie 11.2 Å apart. There, at one mean-value k-point, away from Γ, VASP relaxed ten defect structures with PBEsol, and then, with r²SCAN+rVV10, the best at each charge that the defect held. A relaxation stops, often at its first step in the second functional, once it is predicted to gain under 4 meV more in the first or 8 meV in the second, and that gain is counted. One that runs out of steps may have up to 50 meV left. The size correction (after Kumagai and Oba) uses a static permittivity of 11.3 to 11.4 by axis.", "Only the nearest neighbours are listed, so longer bonds may be left out.", "A shallow level's depth isn't the hybrid's own, since the model takes its mass and permittivity from the study in r²SCAN."], "caution": "Some of these results are doubtful; see the notes after them.", "structure": {"cell": {"a": 4.211, "c": 20.953}, "sites": [["Cd", "3a", 0, 0, 0], ["In", "3a", 0, 0, 0.4903], ["P", "3a", 0, 0, 0.1207], ["Se", "3a", 0, 0, 0.6165]], "relaxed_in": "r²SCAN+rVV10", "starting_structure": "a calculated one, made by putting other elements into a structure from the Materials Project or the Crystallography Open Database and relaxing it with the learned potential PET-OMat"}, "values": {"host_band_gap_eV": 1.36, "stable_charges": [0, -1], "transition_levels": [{"charges": "0/-1", "above_valence_band_eV": 0.05, "below_conduction_band_eV": 1.31, "kind": "shallow acceptor"}]}, "ground_state": {"method": "r²SCAN+rVV10", "program": "our DFT code", "energy_above_hull_meV_per_atom": 18, "magnetic_order": "none"}, "notes_on_the_results": {"notes": ["VASP then ran HSE06 on two of the defect's structures and on the perfect cell, with the atoms held. Those are the states that were stable in r²SCAN or might become so, and the hybrid hasn't tested any other charge. The valence-band top is the perfect cell's highest level, moved by r²SCAN's step from its k-point to the true top, and the gap of 1.4 eV is HSE06's by our DFT code.", "As the Fermi level rises through the gap, the defect's charge goes from 0 to −1. (0/−1) is shallow: no deeper state of its hole was found, and a hydrogen-like model with a calculated band mass of 0.44 free-electron masses binds it by roughly 0.046 eV. No positive state was found to be stable in the gap.", "Counting from the valence-band top, the study from r²SCAN+rVV10's energies, in the same gap, has (0/−1) shallow, about 0.046 eV from the valence-band top by a hydrogen-like model.", "At a charge of −1, it has 1 P at 2.48 Å and 3 Se at 2.50 Å, where Cd had 1 P at 2.53 Å and 3 Se at 2.65 Å.", "In HSE06 some of the charge is in a band at a charge of 0, so that state is left out.", "These further numbers aren't settled. A state at a charge of 0 isn't counted, since some of the charge is in a band. If it is counted, then by HSE06's own states, at 0 and −1, (0/−1) lies 0.16 eV above the valence-band top. The energy of so spread a hole depends on the cell. At its one k-point, the perfect crystal's highest filled level lies 0.13 eV below the valence-band top, and the hole gains up to 0.10 eV by exchange with itself.", "The remaining notes are on the crystal's structure and ground state.", "At its size, the gap in r²SCAN+rVV10 is typically 20 to 40% too narrow, by our tests, and can be under half the real one."], "on_the_method": {"known_error": "Only two deep acceptors' levels were checked, which were 0.06 and 0.13 eV deeper than measured."}}, "run_times": {"this_property": ["Our DFT code, r²SCAN single point, 2 runs (4 atoms): 6 s (108 k-points) and 8 s (392 k-points) on 4 vCPUs (AMD EPYC).", "Our DFT code, r²SCAN single point with band energies, 5 runs (4 atoms): from 7 s (242 k-points, bands at 12 k-points) to 17 s (242 k-points, bands at 150 k-points) on 4 vCPUs (AMD EPYC), summing to 50 s.", "Our DFT code, HSE06 single point with band energies (4 atoms, 196 k-points, bands at 1 k-point): 36 s on 16 vCPUs (AMD EPYC).", "Our DFT code, r²SCAN DFPT Γ-point phonons, permittivity and Born charges with their ground state (4 atoms, 242 k-points, 1,323-point k-mesh for the density and further k-points of its own for the field's response): 41 s on 16 vCPUs (AMD EPYC).", "pydefect, finite-size charge corrections, 10 runs: 2 to 3 s each on 4 vCPUs, summing to 26 s.", "Its runs, timed or not, include those on the perfect crystal, and the semilocal search for the defect's structures."]}}